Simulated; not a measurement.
{"property": "hyperfine couplings of a paramagnetic defect, as ESR and ENDOR would see them", "host": "α-quartz SiO₂", "formula": "SiO2", "defect": "F on a site of O next to Sn on a site of Si", "symbol": "F_O–Sn_Si", "charge": 0, "spin_S": "1/2", "method": "Every coupling is calculated by DFT, and not measured, in the plane-wave PAW program VASP 6.6.1 (a patched build), with the tensors as in Szász, Hornos, Marsman and Gali (Phys. Rev. B 88, 075202). Each is under its method's name: the screened hybrid HSE06; DD-PBE0, an unscreened hybrid with a share of 1/ε∞ = 0.417 of exact exchange (with ε∞ from r²SCAN in our DFT code); the meta-GGA r²SCAN; or the GGA PBEsol. With less exact exchange a trapped carrier tends to spread further. The cell has 144 sites, on r²SCAN's lattice from our DFT code, with the Γ point alone, a cutoff of 400 eV and the PAW files F, O, Si_GW and Sn_d_GW. The starting structure and the spin came from an earlier search over sites, shapes and spins, in r²SCAN and HSE06 in our DFT code. HSE06 relaxed it at that spin, aiming at forces under 0.05 eV/Å. Each method was then made self-consistent at that one structure and spin, from HSE06's orbitals. The contact term includes VASP's perturbative term for the core's polarisation at F and O, which VASP finds with a GGA's potential in every method. It leaves out the frozen core's polarisation at Si and Sn. The calculation is scalar-relativistic, with no spin–orbit coupling, and so has no g shift and no orbital term. It has no vibrations either. Nuclear spins, moments and abundances are from EasySpin's table, after Stone (IAEA INDC(NDS)-0658 and 0650).", "lab_check": "For nuclei other than transition-metal guests' own, the method passed its check against 73 measured couplings of 45 centres: HSE06's median error in a coupling's size was 7%, with 65 within 30%. DD-PBE0's was 7%, r²SCAN's 10% and PBEsol's 19%. HSE06's median error in 16 measured quadrupole couplings' sizes was 8%, and 58 of 71 centres had the point group of their source's model. Signs weren't checked, and many of the measured values were read from abstracts or from others' tables. Another 8 measured centres have no finished calculation.", "known_error": "In tests in HSE06 on a few centres, the largest coupling of the atom with the most spin changed by up to 7% in a cell twice as large (5 centres, in SiC, AlN, Si₃N₄ and HfO₂), by up to 3% with a higher cutoff and finer grids (9 centres), and by under 1% when relaxed further (10). In the first two of those tests, weaker couplings changed by up to 11% and 6%. All of those were at the Γ point. For five more centres in smaller cells of InGaZnO₄, In₂O₃ and ZnO, three of them at a mean-value point, the higher cutoff and finer grids changed none by over 4%. In narrower gaps the spin reaches further, and the errors are larger: for Se⁺ in Si, in PBEsol, 512 sites on a mesh changed the nearest Si's coupling by about 20%, and a weaker one by over a factor of two. Each PAW file was tested on a few small radicals or free ions, against all-electron X2C in PySCF in the same functional, with the coupling's operator by our own code. Each isotope below has VASP's error in a for the worst test with s-like spin, and for the worst with pure p or d spin, whose a comes from polarisation alone, where there was such a test. Those errors are percentages of the all-electron HSE06 value, and a positive one lies on the side away from zero. With p or d spin, much of r²SCAN's and PBEsol's difference from HSE06 in a is this error in the core's treatment, so b and the atoms' spins compare the functionals more fairly. The field gradients weren't tested in that way. Quadrupole couplings of B, Zn, Ga, Ge and In may be somewhat off. Searching 61 defects again, with three times the random moves, found a lower state at 7 of their 183 stable charges (4%).", "definitions": "Couplings are for H = S·A·I, with the state's whole spin S, and include the sign of the isotope's magnetic moment. The isotropic part a is the contact term. The axial part b is half of the dipolar principal value of largest size, so an axial tensor has a + 2b along its axis and a − b across it. At g = 2, 28.0 MHz splits a line by 1 mT. Vzz is the electric field gradient's principal value of largest size, and η is |Vxx − Vyy|/|Vzz|. In the methods other than HSE06, b and Vzz are from the principal values whose axes lie nearest to HSE06's. An atom's spin is the net spin, in electrons, of all the space that is nearer to it than to any other atom, so a vacancy's is shared among its neighbours. The parts by angular momentum are those within its PAW sphere, which misses much of a diffuse orbital and can take in some of a neighbour's. Places are in Å from the defect's middle. They and the axes are in the Cartesian frame of the primitive cell below. A small v is a vacancy.", "structure_in_HSE06": {"in_words": "One Sn lies between the sites, with 3 O at 1.93 to 1.97 Å. One F lies on a 2-fold site of O, with 1 Si at 1.58 Å. A 4-fold site of Si is empty, 1.12 Å from the Sn and 1.80 Å from the F. Those two atoms are 2.90 Å apart.", "atoms_as_element_x_y_z_spin": ["Sn 0.83 -0.68 0.80 0.50", "F -0.97 0.69 -1.01 0.00", "Si -2.38 0.32 -1.63 0.00", "O 0.26 1.08 1.47 0.10", "O 1.51 -0.49 -1.00 0.11", "O -0.90 -1.59 0.66 0.11"]}, "spin_on_all_atoms_by_element": {"HSE06": {"F": 0.0, "O": 0.48, "Si": 0.01, "Sn": 0.5}, "DD-PBE0": {"F": 0.0, "O": 0.47, "Si": 0.01, "Sn": 0.52}, "r²SCAN": {"F": 0.0, "O": 0.49, "Si": 0.01, "Sn": 0.49}, "PBEsol": {"F": 0.0, "O": 0.52, "Si": 0.02, "Sn": 0.46}}, "isotopes": {"¹¹⁹Sn": {"I": "1/2", "γ/2π_MHz/T": -15.966, "natural_abundance_percent": 8.59, "tests_on_radicals": {"with s-like spin": {"all_electron_a_in_HSE06_MHz": -4108, "VASP's_error_percent": {"HSE06": -2, "r²SCAN": -3, "PBEsol": 4}}, "with pure p spin": {"all_electron_a_in_HSE06_MHz": -1134, "VASP's_error_percent": {"HSE06": -9, "r²SCAN": -22, "PBEsol": 8}}, "VASP's_error_in_b_in_HSE06_percent": 0}}, "¹⁹F": {"I": "1/2", "γ/2π_MHz/T": 40.078, "natural_abundance_percent": 100.0, "tests_on_radicals": {"with s-like spin": {"all_electron_a_in_HSE06_MHz": 999, "VASP's_error_percent": {"HSE06": -1, "r²SCAN": 7, "PBEsol": 0}}, "with pure p spin": {"all_electron_a_in_HSE06_MHz": 153, "VASP's_error_percent": {"HSE06": 32, "r²SCAN": 205, "PBEsol": 59}}, "VASP's_error_in_b_in_HSE06_percent": 1}}, "¹⁷O": {"I": "5/2", "γ/2π_MHz/T": -5.774, "Q_barn": -0.0256, "natural_abundance_percent": 0.038, "tests_on_radicals": {"with s-like spin": {"all_electron_a_in_HSE06_MHz": -275, "VASP's_error_percent": {"HSE06": 3, "r²SCAN": 15, "PBEsol": 6}}, "with pure p spin": {"all_electron_a_in_HSE06_MHz": -58.8, "VASP's_error_percent": {"HSE06": 5, "r²SCAN": 69, "PBEsol": 19}}, "VASP's_error_in_b_in_HSE06_percent": 2}}, "²⁹Si": {"I": "1/2", "γ/2π_MHz/T": -8.465, "natural_abundance_percent": 4.6832, "tests_on_radicals": {"with s-like spin": {"all_electron_a_in_HSE06_MHz": -416, "VASP's_error_percent": {"HSE06": 1, "r²SCAN": -5, "PBEsol": 2}}, "with pure p spin": {"all_electron_a_in_HSE06_MHz": -145, "VASP's_error_percent": {"HSE06": 3, "r²SCAN": -15, "PBEsol": 8}}, "VASP's_error_in_b_in_HSE06_percent": -1}}}, "about_the_shells": "No symmetry was imposed on the runs. The approximate point group has those of the crystal's operations that keep the nearby atoms within 0.07 Å (0.2 Å in a flexible network, if its bonds match), and the main spins and their couplings within 15%, in HSE06 or on a mesh if one was run. Spins and tensors are averaged over it, since the supercell and its k-point often have less symmetry than the defect. Where they split like nuclei by more than that, the group found is too low. A shell is the nuclei of one element that lie about as far from the defect's middle and whose principal values match within about 5% of the largest, by symmetry or by chance. Its values are their mean, and its place, neighbours and axis are those of one of them. Only the defect's own atoms, those with the most spin and the most strongly coupled are given, and none that lies nearly as close to the defect's image in the next cell. The values are for one frozen structure, whose spin can be gathered on fewer atoms than ESR finds. A real centre that hops or tunnels between like distortions shows their average, and one on another of the host's sites may differ.", "approximate_point_group": "C1", "shells": [{"nucleus": "¹¹⁹Sn", "count": 1, "role": "the defect's own and the one with the most spin in HSE06", "place_Å": "0.83 -0.68 0.80", "neighbours": "3 O at 1.93 to 1.97 Å", "spin_on_each_atom": {"HSE06": 0.502, "DD-PBE0": 0.522, "r²SCAN": 0.493, "PBEsol": 0.457}, "spin_in_its_sphere_in_HSE06": {"s": 0.32, "p": 0.145, "d": 0.006, "f": 0.016}, "isotropic_a_MHz": {"HSE06": -15493, "DD-PBE0": -15827, "r²SCAN": -16339, "PBEsol": -14653}, "axial_b_MHz": {"HSE06": -300, "DD-PBE0": -324, "r²SCAN": -287, "PBEsol": -252}, "principal_values_in_HSE06_MHz": [-16092, -15197, -15189], "axis_of_b_in_HSE06": "0.65 -0.49 0.58"}, {"nucleus": "¹⁹F", "count": 1, "role": "the defect's own", "place_Å": "-0.97 0.69 -1.01", "from_the_nearest_atom_with_the_most_spin_Å": 2.9, "neighbours": "1 Si at 1.58 Å", "spin_on_each_atom": {"HSE06": 0.0, "DD-PBE0": 0.0, "r²SCAN": 0.0, "PBEsol": 0.001}, "isotropic_a_MHz": {"HSE06": 4.6, "DD-PBE0": 2.75, "r²SCAN": 5.63, "PBEsol": 8.65}, "core's_part_of_a_in_HSE06_MHz": 0.17, "axial_b_MHz": {"HSE06": 1.14, "DD-PBE0": 1.05, "r²SCAN": 1.16, "PBEsol": 1.38}, "principal_values_in_HSE06_MHz": [6.87, 3.51, 3.41], "axis_of_b_in_HSE06": "0.64 -0.51 0.57"}, {"nucleus": "¹⁷O", "count": 1, "place_Å": "1.51 -0.49 -1.00", "from_the_nearest_atom_with_the_most_spin_Å": 1.93, "neighbours": "1 Si at 1.59 Å and 1 Sn at 1.93 Å", "spin_on_each_atom": {"HSE06": 0.106, "DD-PBE0": 0.102, "r²SCAN": 0.108, "PBEsol": 0.114}, "spin_in_its_sphere_in_HSE06": {"s": 0.01, "p": 0.085}, "isotropic_a_MHz": {"HSE06": -81.1, "DD-PBE0": -84.8, "r²SCAN": -82.6, "PBEsol": -76.0}, "core's_part_of_a_in_HSE06_MHz": 13.3, "axial_b_MHz": {"HSE06": -17.8, "DD-PBE0": -17.4, "r²SCAN": -18.1, "PBEsol": -18.1}, "principal_values_in_HSE06_MHz": [-117, -63.5, -63.2], "axis_of_b_in_HSE06": "0.12 -0.19 0.97", "quadrupole_coupling_eQVzz/h_MHz": {"HSE06": -5.33, "DD-PBE0": -5.38, "r²SCAN": -5.04, "PBEsol": -5.12}, "η_in_HSE06": 0.44}, {"nucleus": "¹⁷O", "count": 1, "place_Å": "2.78 -0.84 2.73", "from_the_nearest_atom_with_the_most_spin_Å": 2.75, "neighbours": "2 Si at 1.62 to 1.63 Å", "spin_on_each_atom": {"HSE06": 0.087, "DD-PBE0": 0.088, "r²SCAN": 0.088, "PBEsol": 0.087}, "spin_in_its_sphere_in_HSE06": {"s": 0.008, "p": 0.044}, "isotropic_a_MHz": {"HSE06": -74.5, "DD-PBE0": -78.9, "r²SCAN": -79.4, "PBEsol": -68.2}, "core's_part_of_a_in_HSE06_MHz": 6.51, "axial_b_MHz": {"HSE06": -9.53, "DD-PBE0": -9.59, "r²SCAN": -10.2, "PBEsol": -9.5}, "principal_values_in_HSE06_MHz": [-93.6, -65.1, -64.9], "axis_of_b_in_HSE06": "0.72 -0.06 0.69", "quadrupole_coupling_eQVzz/h_MHz": {"HSE06": -5.32, "DD-PBE0": -5.43, "r²SCAN": -5.08, "PBEsol": -4.99}, "η_in_HSE06": 0.4}, {"nucleus": "¹⁷O", "count": 1, "place_Å": "-0.90 -1.59 0.66", "from_the_nearest_atom_with_the_most_spin_Å": 1.96, "neighbours": "1 Si at 1.61 Å and 1 Sn at 1.96 Å", "spin_on_each_atom": {"HSE06": 0.113, "DD-PBE0": 0.108, "r²SCAN": 0.114, "PBEsol": 0.121}, "spin_in_its_sphere_in_HSE06": {"s": 0.006, "p": 0.094}, "isotropic_a_MHz": {"HSE06": -50.3, "DD-PBE0": -53.3, "r²SCAN": -53.8, "PBEsol": -46.8}, "core's_part_of_a_in_HSE06_MHz": 15.6, "axial_b_MHz": {"HSE06": -19.7, "DD-PBE0": -19.3, "r²SCAN": -19.8, "PBEsol": -19.8}, "principal_values_in_HSE06_MHz": [-89.7, -30.7, -30.4], "axis_of_b_in_HSE06": "0.93 0.17 0.32", "quadrupole_coupling_eQVzz/h_MHz": {"HSE06": -4.51, "DD-PBE0": -4.53, "r²SCAN": -4.3, "PBEsol": -4.4}, "η_in_HSE06": 0.89}, {"nucleus": "¹⁷O", "count": 1, "place_Å": "0.26 1.08 1.47", "from_the_nearest_atom_with_the_most_spin_Å": 1.97, "neighbours": "1 Si at 1.59 Å and 1 Sn at 1.97 Å", "spin_on_each_atom": {"HSE06": 0.096, "DD-PBE0": 0.091, "r²SCAN": 0.097, "PBEsol": 0.104}, "spin_in_its_sphere_in_HSE06": {"s": 0.006, "p": 0.08}, "isotropic_a_MHz": {"HSE06": -49.0, "DD-PBE0": -51.8, "r²SCAN": -50.9, "PBEsol": -45.6}, "core's_part_of_a_in_HSE06_MHz": 13.0, "axial_b_MHz": {"HSE06": -16.8, "DD-PBE0": -16.5, "r²SCAN": -17.0, "PBEsol": -17.0}, "principal_values_in_HSE06_MHz": [-82.6, -32.4, -31.9], "axis_of_b_in_HSE06": "-0.58 0.82 -0.01", "quadrupole_coupling_eQVzz/h_MHz": {"HSE06": -4.89, "DD-PBE0": -4.96, "r²SCAN": -4.64, "PBEsol": -4.7}, "η_in_HSE06": 0.68}, {"nucleus": "¹⁷O", "count": 1, "place_Å": "2.71 -3.13 1.43", "from_the_nearest_atom_with_the_most_spin_Å": 3.15, "neighbours": "2 Si at 1.62 to 1.63 Å", "spin_on_each_atom": {"HSE06": 0.039, "DD-PBE0": 0.04, "r²SCAN": 0.039, "PBEsol": 0.038}, "spin_in_its_sphere_in_HSE06": {"s": 0.002, "p": 0.014}, "isotropic_a_MHz": {"HSE06": -19.2, "DD-PBE0": -20.2, "r²SCAN": -21.5, "PBEsol": -17.7}, "core's_part_of_a_in_HSE06_MHz": 2.21, "axial_b_MHz": {"HSE06": -3.31, "DD-PBE0": -3.36, "r²SCAN": -3.69, "PBEsol": -3.23}, "principal_values_in_HSE06_MHz": [-25.8, -15.9, -15.8], "axis_of_b_in_HSE06": "-0.64 0.73 -0.24", "quadrupole_coupling_eQVzz/h_MHz": {"HSE06": -5.34, "DD-PBE0": -5.43, "r²SCAN": -5.11, "PBEsol": -5.05}, "η_in_HSE06": 0.2}, {"nucleus": "²⁹Si", "count": 1, "place_Å": "2.66 0.27 -1.78", "from_the_nearest_atom_with_the_most_spin_Å": 3.31, "neighbours": "4 O at 1.59 to 1.62 Å", "spin_on_each_atom": {"HSE06": 0.005, "DD-PBE0": 0.004, "r²SCAN": 0.005, "PBEsol": 0.006}, "spin_in_its_sphere_in_HSE06": {"s": 0.001, "p": 0.002, "d": 0.002}, "isotropic_a_MHz": {"HSE06": -6.55, "DD-PBE0": -5.27, "r²SCAN": -6.24, "PBEsol": -8.42}, "axial_b_MHz": {"HSE06": -1.37, "DD-PBE0": -1.31, "r²SCAN": -1.35, "PBEsol": -1.44}, "principal_values_in_HSE06_MHz": [-9.3, -5.38, -4.97], "axis_of_b_in_HSE06": "0.92 0.40 -0.06"}], "agreement_between_methods": {"about": "Each is against HSE06. The overlap is 1 − Σ|s − s′|/Σ(|s| + |s′|) over all atoms, and is 1 where their spins are the same. The counts and the mean are over the shells above that have a principal value of 5 MHz or more in HSE06, and the mean is of the changes' sizes, in the principal value whose axis lies nearest to that of HSE06's largest.", "DD-PBE0": {"overlap_of_the_atoms'_spins": 0.98, "shells_with_the_same_sign_of_a": "8 of 8", "same_strongest_shell": true, "mean_change_in_the_largest_principal_value_percent": 8}, "r²SCAN": {"overlap_of_the_atoms'_spins": 0.99, "shells_with_the_same_sign_of_a": "8 of 8", "same_strongest_shell": true, "mean_change_in_the_largest_principal_value_percent": 7}, "PBEsol": {"overlap_of_the_atoms'_spins": 0.95, "shells_with_the_same_sign_of_a": "8 of 8", "same_strongest_shell": true, "mean_change_in_the_largest_principal_value_percent": 15}}, "host_crystal": {"space_group": "P3_221", "primitive_cell_Å": ["4.9192 0.0000 0.0000", "-2.4596 4.2602 0.0000", "0.0000 0.0000 5.4160"], "supercell_matrix": [[-2, 1, 0], [-2, -3, 0], [2, 1, 2]], "nearest_image_Å": 13}, "run_times": ["a rough start in PBEsol or PBEsol+U, an HSE06 relaxation, and the couplings in HSE06 and then in the three other methods, in VASP (144 atoms): 4,729 s on 16 vCPUs (AMD EPYC)."]}